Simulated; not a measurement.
{"series": "Crystals in I4mm with 1 Ir, 1+2 Si and 1 X in the primitive cell: Hall coefficients", "what_changes": "the element X, and at times its site or the structure's type", "about": "These values are gathered from the members' own records, and the series may have further members that aren't given here. A pair of members is compared in the methods that have both. The methods disagree on it if two put it in opposite orders, each by more than any stated margin, and it's otherwise too close to tell if one is within that margin. Signs are counted likewise. A percentage is null where the mean size is within the margin. Agreement between methods doesn't show that they're right.", "quantities": [{"quantity": "the mean weak-field Hall coefficient at 295 K, for equal mean free paths, in 1e-10 m³/C", "methods_and_checks": ["Plane-wave PAW DFT, on perfect crystals at zero pressure, some of which may really be disordered, or stable only at another pressure or temperature. The main method is r²SCAN. Every method takes the main one's 0 K lattice. The transport is semiclassical, and the scattering isn't calculated: all states are assumed to have equal paths. The mean is a third of the Hall tensor's trace, and is negative for electrons. Our Hall coefficients missed their lab check, which was fixed beforehand for equal paths. In 15 nonmagnetic compounds at room temperature, two of them silicides and none an aluminide, the main method's differed from the measured ones by a median 59%, with one sign wrong, and 5 of 14 elements' signs were wrong too. For equal times the compounds' differed by 57%, with no sign wrong. With the phonons' own scattering they differed by 39%, with no sign wrong, in the 14 that gave a value. Most of the measurements are of films or were read off figures, and three doubtful ones were left out. Other studies of three of our worst misses, which we looked for only afterwards, differ from those used by up to tenfold and lie nearer to ours, so these figures may overstate our errors up to twofold."], "members": [{"member": "CaIrSi3 (I4mm)", "r²SCAN": 2.04, "PBEsol": 2.04, "LAK": 1.95, "HSE06": 2.4, "r²SCAN with spin–orbit coupling": 1.61}, {"member": "YIrSi3 (I4mm)", "note": "In r²SCAN its bands' parts of the mean Hall coefficient for equal paths nearly cancel, so unequal scattering could change even its sign.", "r²SCAN": 1.2, "PBEsol": 0.812, "LAK": 1.13, "HSE06": 0.943, "r²SCAN with spin–orbit coupling": 0.043}, {"member": "LaIrSi3 (I4mm)", "note": "In r²SCAN its bands' parts of the mean Hall coefficient for equal paths nearly cancel, so unequal scattering could change even its sign.", "r²SCAN": 1.66, "PBEsol": 1.35, "LAK": 1.66, "HSE06": 1.34, "r²SCAN with spin–orbit coupling": 0.865}], "agreement": {"margin": 0.05, "all methods": {"on_each_member's_sign": {"agree": 2, "disagree": 0, "too_close_to_tell": 1}, "on_each_pair's_order": {"agree": 3, "disagree": 0}}, "PBEsol against r²SCAN": {"on_each_member's_sign": {"agree": 3, "disagree": 0}, "on_each_pair's_order": {"agree": 3, "disagree": 0}, "mean_difference": -0.233, "mean_absolute_difference_as_percent_of_the_mean_size": 14.2, "mean_absolute_difference_in_changes_between_members_as_percent_of_their_mean_size": 46.2}, "LAK against r²SCAN": {"on_each_member's_sign": {"agree": 3, "disagree": 0}, "on_each_pair's_order": {"agree": 3, "disagree": 0}, "mean_difference": -0.0533, "mean_absolute_difference_as_percent_of_the_mean_size": 3.3, "mean_absolute_difference_in_changes_between_members_as_percent_of_their_mean_size": 10.7}, "HSE06 against r²SCAN": {"on_each_member's_sign": {"agree": 3, "disagree": 0}, "on_each_pair's_order": {"agree": 3, "disagree": 0}, "mean_difference": -0.0723, "mean_absolute_difference_as_percent_of_the_mean_size": 19.1, "mean_absolute_difference_in_changes_between_members_as_percent_of_their_mean_size": 81.0}, "r²SCAN with spin–orbit coupling against r²SCAN": {"on_each_member's_sign": {"agree": 2, "disagree": 0, "too_close_to_tell": 1}, "on_each_pair's_order": {"agree": 3, "disagree": 0}, "mean_difference": -0.794, "mean_absolute_difference_as_percent_of_the_mean_size": 48.6, "mean_absolute_difference_in_changes_between_members_as_percent_of_their_mean_size": 86.5}}}, {"quantity": "the mean weak-field Hall coefficient at 295 K, for equal relaxation times, in 1e-10 m³/C", "methods_and_checks": ["Plane-wave PAW DFT, on perfect crystals at zero pressure, some of which may really be disordered, or stable only at another pressure or temperature. The main method is r²SCAN. Every method takes the main one's 0 K lattice. The transport is semiclassical, and the scattering isn't calculated: all states are assumed to have equal times. The mean is a third of the Hall tensor's trace, and is negative for electrons. Our Hall coefficients missed their lab check, which was fixed beforehand for equal paths. In 15 nonmagnetic compounds at room temperature, two of them silicides and none an aluminide, the main method's differed from the measured ones by a median 59%, with one sign wrong, and 5 of 14 elements' signs were wrong too. For equal times the compounds' differed by 57%, with no sign wrong. With the phonons' own scattering they differed by 39%, with no sign wrong, in the 14 that gave a value. Most of the measurements are of films or were read off figures, and three doubtful ones were left out. Other studies of three of our worst misses, which we looked for only afterwards, differ from those used by up to tenfold and lie nearer to ours, so these figures may overstate our errors up to twofold."], "members": [{"member": "CaIrSi3 (I4mm)", "r²SCAN": 2.03, "PBEsol": 2.33, "LAK": 1.77, "HSE06": 2.28, "r²SCAN with spin–orbit coupling": 1.67}, {"member": "YIrSi3 (I4mm)", "note": "In r²SCAN its bands' parts of the mean Hall coefficient for equal paths nearly cancel, so unequal scattering could change even its sign.", "r²SCAN": 1.18, "PBEsol": 0.776, "LAK": 1.12, "HSE06": 0.818, "r²SCAN with spin–orbit coupling": 0.049}, {"member": "LaIrSi3 (I4mm)", "note": "In r²SCAN its bands' parts of the mean Hall coefficient for equal paths nearly cancel, so unequal scattering could change even its sign.", "r²SCAN": 1.92, "PBEsol": 1.63, "LAK": 1.86, "HSE06": 1.58, "r²SCAN with spin–orbit coupling": 0.35}], "agreement": {"margin": 0.05, "all methods": {"on_each_member's_sign": {"agree": 2, "disagree": 0, "too_close_to_tell": 1}, "on_each_pair's_order": {"agree": 2, "disagree": 1}}, "PBEsol against r²SCAN": {"on_each_member's_sign": {"agree": 3, "disagree": 0}, "on_each_pair's_order": {"agree": 3, "disagree": 0}, "mean_difference": -0.131, "mean_absolute_difference_as_percent_of_the_mean_size": 19.4, "mean_absolute_difference_in_changes_between_members_as_percent_of_their_mean_size": 82.8}, "LAK against r²SCAN": {"on_each_member's_sign": {"agree": 3, "disagree": 0}, "on_each_pair's_order": {"agree": 2, "disagree": 1}, "mean_difference": -0.127, "mean_absolute_difference_as_percent_of_the_mean_size": 7.4, "mean_absolute_difference_in_changes_between_members_as_percent_of_their_mean_size": 23.5}, "HSE06 against r²SCAN": {"on_each_member's_sign": {"agree": 3, "disagree": 0}, "on_each_pair's_order": {"agree": 3, "disagree": 0}, "mean_difference": -0.151, "mean_absolute_difference_as_percent_of_the_mean_size": 18.6, "mean_absolute_difference_in_changes_between_members_as_percent_of_their_mean_size": 72.0}, "r²SCAN with spin–orbit coupling against r²SCAN": {"on_each_member's_sign": {"agree": 2, "disagree": 0, "too_close_to_tell": 1}, "on_each_pair's_order": {"agree": 3, "disagree": 0}, "mean_difference": -1.02, "mean_absolute_difference_as_percent_of_the_mean_size": 59.7, "mean_absolute_difference_in_changes_between_members_as_percent_of_their_mean_size": 142.4}}}, {"quantity": "the transverse magnetoresistance at 295 K, in 10 T and for a path of 10 nm, in %", "methods_and_checks": ["Plane-wave PAW DFT, on perfect crystals at zero pressure, some of which may really be disordered, or stable only at another pressure or temperature. The main method is r²SCAN. Every method takes the main one's 0 K lattice. The transport is semiclassical, and the scattering isn't calculated: all states are assumed to have equal paths. It's a mean over three axes at right angles, and has no lab check."], "members": [{"member": "CaIrSi3 (I4mm)", "r²SCAN": 1.3, "PBEsol": 1.4, "LAK": 1.2, "HSE06": 1.3, "r²SCAN with spin–orbit coupling": 1.2}, {"member": "YIrSi3 (I4mm)", "r²SCAN": 0.89, "PBEsol": 1.0, "LAK": 0.86, "HSE06": 0.8, "r²SCAN with spin–orbit coupling": 0.77}, {"member": "LaIrSi3 (I4mm)", "r²SCAN": 0.81, "PBEsol": 0.93, "LAK": 0.79, "HSE06": 0.81, "r²SCAN with spin–orbit coupling": 0.79}], "agreement": {"margin": 0.01, "all methods": {"on_each_member's_sign": {"agree": 3, "disagree": 0}, "on_each_pair's_order": {"agree": 2, "disagree": 1}}, "PBEsol against r²SCAN": {"on_each_member's_sign": {"agree": 3, "disagree": 0}, "on_each_pair's_order": {"agree": 3, "disagree": 0}, "mean_difference": 0.11, "mean_absolute_difference_as_percent_of_the_mean_size": 11.0, "mean_absolute_difference_in_changes_between_members_as_percent_of_their_mean_size": 4.1}, "LAK against r²SCAN": {"on_each_member's_sign": {"agree": 3, "disagree": 0}, "on_each_pair's_order": {"agree": 3, "disagree": 0}, "mean_difference": -0.05, "mean_absolute_difference_as_percent_of_the_mean_size": 5.0, "mean_absolute_difference_in_changes_between_members_as_percent_of_their_mean_size": 16.3}, "HSE06 against r²SCAN": {"on_each_member's_sign": {"agree": 3, "disagree": 0}, "on_each_pair's_order": {"agree": 2, "disagree": 0, "too_close_to_tell": 1}, "mean_difference": -0.03, "mean_absolute_difference_as_percent_of_the_mean_size": 3.0, "mean_absolute_difference_in_changes_between_members_as_percent_of_their_mean_size": 18.4}, "r²SCAN with spin–orbit coupling against r²SCAN": {"on_each_member's_sign": {"agree": 3, "disagree": 0}, "on_each_pair's_order": {"agree": 2, "disagree": 1}, "mean_difference": -0.08, "mean_absolute_difference_as_percent_of_the_mean_size": 8.0, "mean_absolute_difference_in_changes_between_members_as_percent_of_their_mean_size": 20.4}}}]}